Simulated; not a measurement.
{"material": "Mg₃La on 6H-SiC(000-1)", "family": "contacts to silicon carbide", "design": {"semiconductor": "6H-SiC", "face": "(000-1)", "contact": "Mg3La"}, "name": "Mg₃La on 6H-SiC(000-1)", "semiconductor": "6H-SiC", "semiconductor_face": "(000-1)", "contact": "Mg3La", "contact_structure": "relaxed from COD 1539226", "contact_space_group": "Fm-3m", "spin": "none, so any magnetic order is left out", "terminating_element": null, "segregated_element": null, "method": "Periodic cells of alternating semiconductor and contact, each with two interfaces and its own orientation of the contact, which takes the strain. The learned potential PET-MAD chose each cell's endings and arrangement. Our DFT code then relaxed all but the semiconductor's middle in r²SCAN (PAW, 480 eV). A barrier joins r²SCAN's Fermi level to the bulk's HSE06 band edges through the electrostatic potential in that middle, with spin–orbit coupling in the valence edge. It is the named face's, and the interface energy is the mean of that face's and the opposite one's. The interface energy is against the bulk semiconductor and the strained contact, whose strain energy is the learned potential's, at the chemical potentials given, which are in the middle of any range that is left free, and against the pure element for any added atoms. That with no reservoir has each cell at the potentials that favour it least, of those that the two crystals allow. A relaxation has settled once its forces are under 0.12 eV/Å and the next step promises under 0.03 eV, or once they are under 0.35 eV/Å and two steps have gained under 0.03 eV.", "check_against_measurements": {"summary": "This method failed its comparison with measurements on such contacts. Against 8 published barriers of cleanly laid or reacted contacts on bare 6H-SiC, it was 0.39 eV off (root mean square), and 0.18 eV too high on average. Seven more, on oxygen-covered 3C-SiC, were 0.71 eV too low. Over all 15, the difference between two contacts was 0.51 eV off, which is worse than the 0.41 eV of predicting none, and had the right sign in only 12 of 23 pairs that differ by 0.2 eV or more. Most compounds, and interface energies, are unchecked. The calculated gaps are 0.11 to 0.14 eV under the measured ones in Hara's thesis (Kyoto University). So these values are this method's, and aren't known to be a real contact's.", "properties": {}}, "notes": ["with one cell, the barrier is that of the arrangement found, and another search could give a different one", "on this polar face the barrier is rough, as the potential's slope in the semiconductor's middle is followed in a straight line to the face", "every interface is clean and at 0 K; the search lets the outer 3 to 4 Å of each crystal mix, which for a reactive metal can take up most or all of the contact, as that may be only 11 Å thick", "the search is short and can miss the lowest arrangement, and the barriers have no image lowering or band bending", "the k-mesh is shifted to leave out the zone's centre, so states at a band's very edge aren't sampled; a negative barrier means that the Fermi level lies in the band, and its size is rough", "VASP supplied the band edges' small steps from the k-mesh to the true extrema, and the spin–orbit shift", "the search could add or remove outer atoms, so the element that meets the contact needn't be the one that usually ends this face"], "electron_barrier_eV": 0.92, "hole_barrier_eV": 1.98, "hse06_band_gap_eV": 2.91, "interface_energy_J_per_m2": 1.06, "interface_energy_with_no_reservoir_J_per_m2": 1.09, "values_are": "means over the cells", "cells_without_a_result": 0, "barrier_standard_error_eV": 0.27, "barrier_standard_error_is": "from the 0.27 eV by which such a contact's cells usually scatter", "chemical_potentials_against_the_elements_eV": {"Si": -0.36, "C": -0.36, "Mg": -0.1, "La": -0.31}, "cells": [{"contact_face": "(111)", "contact_strains_percent": [0.5, 0.5], "area_angstrom2": 24.6, "formula": "C27La3Mg10Si27", "electron_barrier_eV": 0.92, "hole_barrier_eV": 1.98, "interface_energy_J_per_m2": 1.06, "rough_electron_barrier_at_the_opposite_face_eV": 0.88, "k_mesh": [6, 6, 1], "largest_force_eV_per_angstrom": 0.116, "relaxation_settled": true, "thickest_mixed_layer_angstrom": 0.0, "contact_atoms": 13, "contact_atoms_over_3.6_angstrom_from_the_semiconductors": 8, "structure_from_the_learned_potential": {"lattice_angstrom": [[4.615, 2.664, 0.0], [-4.615, 2.664, 0.0], [1.536, 0.876, 35.954]], "species": ["Mg", "La", "Mg", "Mg", "Si", "Si", "Si", "C", "C", "C", "Si", "Si", "Si", "C", "C", "C", "Si", "Si", "Si", "C", "C", "C", "Si", "Si", "Si", "C", "C", "C", "Si", "Si", "Si", "C", "C", "C", "Si", "Si", "Si", "C", "C", "C", "Si", "Si", "Si", "C", "C", "C", "Si", "Si", "Si", "C", "C", "C", "Si", "Si", "Si", "C", "C", "C", "Mg", "Mg", "La", "Mg", "Mg", "Mg", "La", "Mg", "Mg"], "cartesian_positions_angstrom": [[-3.07, 3.55, -15.166], [3.075, 3.553, -13.494], [0.0, 3.551, -12.6], [-3.075, 3.557, -12.355], [-0.04, 1.782, -10.406], [3.099, 1.81, -10.404], [1.555, 4.408, -10.405], [1.539, 0.891, -9.792], [0.0, 3.556, -9.759], [3.077, 3.556, -9.745], [-3.076, 3.554, -7.879], [0.0, 3.554, -7.862], [3.077, 3.554, -7.85], [-4.611, 2.666, -7.255], [-1.541, 2.668, -7.255], [1.537, 2.662, -7.255], [-1.538, 2.667, -5.35], [0.003, 0.002, -5.35], [1.538, 2.664, -5.349], [1.54, 0.888, -4.722], [-1.538, 0.889, -4.725], [0.001, 3.554, -4.724], [1.538, 0.888, -2.831], [-1.538, 0.888, -2.831], [0.0, 3.553, -2.831], [0.0, 1.776, -2.204], [1.538, 4.441, -2.204], [-1.538, 4.441, -2.204], [0.0, 1.776, -0.317], [1.538, 4.441, -0.317], [-1.538, 4.441, -0.317], [-1.538, 2.664, 0.307], [0.0, 0.0, 0.307], [1.538, 2.664, 0.307], [-1.538, 2.664, 2.2], [0.0, 0.0, 2.2], [1.538, 2.664, 2.2], [0.0, 1.776, 2.831], [1.538, 4.441, 2.831], [-1.538, 4.441, 2.831], [0.0, 1.774, 4.716], [1.538, 4.439, 4.718], [-1.538, 4.439, 4.716], [1.539, 0.886, 5.349], [-1.538, 0.886, 5.349], [-0.001, 3.549, 5.349], [1.538, 0.886, 7.23], [-1.538, 0.884, 7.23], [-0.001, 3.548, 7.23], [-1.541, 2.66, 7.863], [1.538, 2.663, 7.864], [-4.613, 2.659, 7.863], [-1.558, 2.64, 9.747], [-4.585, 2.654, 9.748], [1.531, 2.689, 9.749], [-0.0, 3.545, 10.422], [-1.534, 0.887, 10.423], [1.536, 0.887, 10.423], [-1.538, 4.437, 11.787], [0.001, 1.772, 11.963], [-3.076, 1.77, 13.018], [-1.538, 4.431, 14.575], [0.001, 1.761, 15.398], [-3.073, 1.764, 16.417], [-1.538, 4.43, 17.685], [0.002, 1.763, 18.994], [1.541, 4.424, 19.916]]}, "structure_relaxed_in_r2scan": {"lattice_angstrom": [[4.615, 2.664, 0.0], [-4.615, 2.664, 0.0], [1.545, 0.883, 35.986]], "species": ["Mg", "La", "Mg", "Mg", "Si", "Si", "Si", "C", "C", "C", "Si", "Si", "Si", "C", "C", "C", "Si", "Si", "Si", "C", "C", "C", "Si", "Si", "Si", "C", "C", "C", "Si", "Si", "Si", "C", "C", "C", "Si", "Si", "Si", "C", "C", "C", "Si", "Si", "Si", "C", "C", "C", "Si", "Si", "Si", "C", "C", "C", "Si", "Si", "Si", "C", "C", "C", "Mg", "Mg", "La", "Mg", "Mg", "Mg", "La", "Mg", "Mg"], "cartesian_positions_angstrom": [[-3.049, 3.547, -15.185], [3.082, 3.547, -13.589], [-0.007, 3.547, -12.63], [-3.066, 3.55, -12.35], [-0.059, 1.778, -10.409], [3.108, 1.829, -10.409], [1.566, 4.39, -10.407], [1.538, 0.889, -9.812], [0.001, 3.553, -9.76], [3.076, 3.554, -9.704], [-3.077, 3.552, -7.894], [0.0, 3.552, -7.869], [3.076, 3.553, -7.841], [-4.609, 2.664, -7.247], [-1.542, 2.67, -7.247], [1.535, 2.658, -7.247], [-1.54, 2.669, -5.35], [0.005, 0.0, -5.35], [1.536, 2.661, -5.35], [1.538, 0.889, -4.717], [-1.538, 0.889, -4.725], [0.0, 3.553, -4.72], [1.538, 0.888, -2.831], [-1.538, 0.888, -2.831], [0.0, 3.553, -2.831], [0.0, 1.776, -2.204], [1.538, 4.441, -2.204], [-1.538, 4.441, -2.204], [0.0, 1.776, -0.317], [1.538, 4.441, -0.317], [-1.538, 4.441, -0.317], [-1.538, 2.664, 0.307], [0.0, 0.0, 0.307], [1.538, 2.664, 0.307], [-1.538, 2.664, 2.2], [0.0, 0.0, 2.2], [1.538, 2.664, 2.2], [0.0, 1.776, 2.831], [1.538, 4.441, 2.831], [-1.538, 4.441, 2.831], [0.0, 1.776, 4.718], [1.539, 4.44, 4.719], [-1.538, 4.44, 4.718], [1.539, 0.888, 5.347], [-1.538, 0.887, 5.347], [0.0, 3.551, 5.347], [1.539, 0.887, 7.234], [-1.537, 0.886, 7.234], [-0.001, 3.551, 7.234], [-1.539, 2.662, 7.858], [1.538, 2.665, 7.859], [-4.614, 2.662, 7.859], [-1.558, 2.641, 9.751], [-4.586, 2.656, 9.751], [1.53, 2.691, 9.751], [-0.003, 3.545, 10.418], [-1.531, 0.887, 10.419], [1.535, 0.891, 10.416], [-1.543, 4.439, 11.8], [0.004, 1.776, 11.984], [-3.078, 1.774, 13.023], [-1.551, 4.438, 14.579], [-0.008, 1.769, 15.425], [-3.056, 1.767, 16.425], [-1.536, 4.434, 17.678], [-0.017, 1.772, 18.956], [1.554, 4.434, 19.913]]}}], "run_times": ["structure search with the learned potential PET-MAD (67 atoms): 349 s on 16 vCPUs (AMD EPYC).", "r²SCAN relaxation in our DFT code (67 atoms): 101 s on 16 vCPUs (Intel Xeon).", "r²SCAN single point in our DFT code (67 atoms): 66 s on 16 vCPUs (AMD EPYC)."]}